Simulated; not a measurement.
{"formula": "CdMoTeO6", "space_group": "P-42_1m", "property": "relaxed structure and ground state", "method": {"name": "r²SCAN+D4", "program": "dft", "in_general": "The crystal is relaxed with density functional theory in a plane-wave PAW code, using r²SCAN+D4, with spin. That is r²SCAN, a meta-GGA functional, with the D4 correction for dispersion forces. DFT starts from a learned potential's guess (PET-MAD or PET-OMat) where that lies near the starting structure, and from the starting structure too where the guess goes far. A few collinear magnetic orders are tried wherever a moment survives, and the relaxation keeps the starting symmetry unless such an order lowers it. All this is at 0 K, for perfectly ordered crystals, without zero-point energy, spin–orbit coupling or a Hubbard U. D4 adds an attraction between pairs of atoms, whose strength goes by their elements, their numbers of neighbours and their estimated charges, and a term for triples. For many elements the pairs' strength can change abruptly with the number of neighbours, which put steps of up to 40 meV per atom in the energies of their measured crystals as we scaled the cells. Such steps turned up with Be, Na, Mg, K, Ca, Cr, Mn, Fe, Co, Ni, Rb, Sr, Tc, Ru, Pd, In, Sn, Cs, Ba, Eu, Re, Os, Tl and Pb, though seldom with some of them. Smaller ones, of up to about 7 meV per atom, also turned up with some of the other elements, most often Mo and W."}, "structure": {"cell": {"a": 5.275, "c": 9.053}, "sites": [["Cd", "2a", 0, 0, 0], ["Mo", "2c", 0, 0.5, 0.3158], ["Te", "2c", 0, 0.5, 0.7407], ["O", "4e", 0.1819, 0.6819, 0.4309], ["O", "4e", 0.2828, 0.7828, 0.7862], ["O", "4e", 0.3076, 0.8076, 0.1238]], "relaxed_in": "r²SCAN+D4", "starting_structure": "a measured one from the Crystallography Open Database", "before_relaxation": {"space_group": "P-42_1m", "cell": {"a": 5.286, "c": 9.066}, "sites": [["Cd", "2a", 0, 0, 0], ["Mo", "2c", 0, 0.5, 0.314], ["Te", "2c", 0, 0.5, 0.7424], ["O", "4e", 0.1803, 0.6803, 0.4299], ["O", "4e", 0.2821, 0.7821, 0.7872], ["O", "4e", 0.309, 0.809, 0.1231]]}}, "values": {"volume_Å3_per_atom": 14.0, "density_g_per_cm3": 5.69, "formation_energy_eV_per_atom": -1.682, "band_gap_eV": 3.52, "least_direct_gap_eV": 3.6, "magnetic_order": "none"}, "measured": ["Measured at an unlisted temperature: a = 5.286 Å and c = 9.066 Å (Zhao et al., Journal of Materials Chemistry C, 2013; COD 7233205). The relaxed volume is 0.6% smaller. In the measured cell, the relaxed fractional coordinates put every atom within 0.02 Å of its measured place."], "notes_on_the_results": {"notes": ["Relaxed CdMoTeO₆: space group P-42_1m, 18 atoms in the primitive cell, 14.00 Å³ per atom, 5.69 g/cm³", "Neighbours: Cd has 8 O (4 at 2.22 and 4 at 2.70 Å). Mo has 4 O (2 at 1.71 and 2 at 1.86 Å) [MoO₄ tetrahedron, angles 105 to 121°]. Te has 4 O (2 at 1.89 and 2 at 2.15 Å, the nearest two 99° apart). O1 has 1 Mo at 1.71 Å. O2 has 1 Mo at 1.86 Å, 1 Te at 2.15 Å (Mo–O–Te 139°) and 2 Cd at 2.70 Å. O3 has 1 Te at 1.89 Å and 2 Cd at 2.22 Å. The shortest Cd–Cd distance is 3.73 Å and Cd–Mo 3.89 Å.", "The strongest bonds, judged by their lengths, form layers, and the shortest contact between those is O–O at 3.01 Å.", "Formation energy: −1.682 eV per atom, from hcp Cd (space group P6_3/mmc), bcc Mo (space group Im-3m), trigonal Te (space group P3_121) and O₂ molecules.", "Magnetism: no moments survive from a start with parallel spins.", "Band gap (r²SCAN+D4): 3.52 eV, indirect, from a point near k = (0.38, 0.38, 0.5) to a point near k = (0.45, 0, 0.48). The least direct gap is 3.60 eV, at a point near k = (0.46, 0.04, 0.5). Here k is in the reciprocal axes of the conventional cell."]}, "run_times": {"this_calculation": ["r²SCAN+D4 single point (18 atoms, 36 k-points, spin-polarised): 16 s on 4 vCPUs (AMD EPYC).", "r²SCAN+D4 relaxation (18 atoms, 36 k-points, 9 steps): 34 s on 4 vCPUs (AMD EPYC).", "r²SCAN+D4 relaxation (18 atoms, 150 k-points, 2 steps): 7 s on 16 vCPUs (AMD EPYC).", "r²SCAN+D4 single point with band energies, 3 runs (18 atoms, 36 k-points): from 12 s (bands at 25 k-points) to 18 s (bands at 45 k-points) on 4 vCPUs (AMD EPYC), summing to 44 s.", "Together these used 8.1 vCPU-minutes."]}}